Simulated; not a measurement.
{"formula": "Ti2AuZn", "space_group": "Pmmm", "property": "Mössbauer parameters", "of": {"nucleus": "197Au"}, "method": {"name": "r²SCAN", "program": "dft", "known_error": "Those of linear gold(I) were 11 to 38% too small, and those of square-planar gold(III) up to 1.9 mm/s off, most of all where the measured one is near zero. These runs use the DFT code's usual PAW data, as the ground state did."}, "notes": ["The hyperfine field rests on the calculated magnetic order, leaves out its orbital and dipolar parts, which can be as large, and isn't given as a value. It has hardly been tested at this nucleus, and may be several times off.", "Spin–orbit coupling is left out, which can move the gradients at and beside Au. In our tests it moved some heavy elements' by next to nothing, and Bi's in Bi₂Se₃ by over half.", "The gradients are those of the magnetic state, whose order, uneven filling of the orbitals or slight distortion can give a site a gradient or an asymmetry that the structure's symmetry forbids.", "The line was fitted to shifts from −1.47 to +2.45 mm/s, so one outside that range may be further off.", "The remaining notes are on the crystal's structure and ground state.", "r²SCAN can give a metal moments that are too large, or that the real one lacks, and can choose the wrong order."], "caution": "The crystal's structure or ground state is in some doubt; see the notes after the results.", "values": {"sites": {"Au": {"isomer_shift_mm_per_s": null, "quadrupole_splitting_mm_per_s": -1.84, "Vzz_1e21_V_per_m2": -17.0, "asymmetry": 0.37, "Vzz_axis": "along b", "contact_hyperfine_field_T": null}}}, "structure": {"cell": {"a": 2.887, "b": 3.923, "c": 5.702}, "sites": [["Ti", "2q", 0, 0, 0.2577], ["Au", "1f", 0.5, 0.5, 0], ["Zn", "1h", 0.5, 0.5, 0.5]], "relaxed_in": "r²SCAN", "starting_structure": "a calculated one from the Alexandria database"}, "ground_state": {"method": "r²SCAN", "program": "dft", "energy_above_hull_meV_per_atom": 27, "magnetic_order": "antiferromagnetic"}, "notes_on_the_results": {"notes": ["The parameters are for atoms at rest. Velocities are for the γ ray of 77.3 keV. The splitting has the sign of eQVzz, for the ground level's tabulated quadrupole moment Q of +547 mb (Stone, IAEA, INDC(NDS)-0833, 2021).", "At Au the isomer shift comes out as +4.82 mm/s.", "At Au the calculation gives a contact hyperfine field of zero.", "By Löwdin's projections in the DFT code, Au's d orbitals hold 9.57 electrons, and dxy + dx²−y² − (dxz + dyz)/2 − dz² is +0.03, with z along the axis of Vzz. These counts move charge from anions to cations, so they compare only between sites with like neighbours, and to about 0.03 electron. A positive imbalance makes Vzz more positive, but uneven p orbitals, which aren't counted, often outweigh it.", "The isomer shift is against a source in Pt, from the density at the nucleus by a straight line that is fitted to the measured shifts of 12 sites. It misses those by nearly a fifth of their range, so the shift isn't given as a value.", "The remaining notes are on the crystal's structure and ground state.", "The crystal's relaxation began in space group P4/mmm with 4 atoms in the primitive cell, and didn't keep that symmetry.", "The pattern of the opposed spins is in doubt, since the order that was lowest in rougher runs seems to lack a change of structure by which the ground state gained."]}, "run_times": {"this_property": ["r²SCAN single point with electric field gradients (8 atoms, 3,168 k-points, spin-polarised): 72 s on 16 vCPUs (Intel Xeon).", "r²SCAN single point with electric field gradients on a coarser k-mesh as a check (8 atoms, 1,440 k-points, spin-polarised): 73 s on 16 vCPUs (Intel Xeon).", "r²SCAN single point (8 atoms, 1,728 k-points, spin-polarised): 30 s on 16 vCPUs (AMD EPYC).", "Together these used 47 vCPU-minutes."]}}